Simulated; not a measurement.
{"step": "Me-amd* → CH3NC(CH3)NCH2* + H*", "abbreviations": {"Me-amd": "N,N'-dimethylacetamidinate, C4H9N2"}, "face": "Rh(111)", "about": "Part of a network of reactions for the thermal atomic layer deposition of Rh on itself. The slab was cut from the crystal at rev-vdW-DF2's lattice (a = 3.811 Å), and is 6.6 Å thick, with its lowest 50% of atoms held. In rev-vdW-DF2's tests of this slab with Cl, CO and an adatom, a finer k-mesh than the energies' moved an energy of adsorption by up to 0.01 eV (0.6%), a wider cell (where the site was the same) by 0.04 eV (2.1%), and more held layers by 0.06 eV (3.0%), where the percentages are of those energies' mean size. The clean slab has no moment in rev-vdW-DF2, but r²SCAN+rVV10 has a magnetic state that is 3 meV an atom lower, which isn't used.", "method": "Plane-wave PAW DFT in our DFT code. rev-vdW-DF2 made the structures and vibrations, from starts that learned potentials proposed, and r²SCAN+rVV10, optB88-vdW and RPBE are single points on those structures. optB88-vdW is close kin to rev-vdW-DF2, so their agreement shows little, and RPBE has no dispersion, so it binds large fragments too weakly. A star marks what is adsorbed. Each fragment is alone in its cell on a clean face, where a film that grows is crowded and rough. Energies are electronic, with no zero-point energy unless they say so. The slab is Rh64, with its lowest 32 atoms held, in a cell of 1.01 nm² by 25 Å, with a dipole correction. Its k-mesh is 2×2 shifted for structures and 3×3 shifted for energies, which are extrapolated from a Gaussian smearing of 0.2 eV. Each energy had a search for lower electronic states. rev-vdW-DF2's also tested for a magnet, and the other methods have spin only where it found one. Wavenumbers are with the slab held still, so by the reduced mass the stretch of a bond to one of its atoms is too low, by up to about half where that atom is much the lighter. Reactants and products are each at their lowest found, and apart, from runs that aren't among those timed here. Atoms count as bonded within 1.22 times the sum of their covalent radii plus 0.1 Å, and hollows of different stacking aren't told apart.", "search": "The learned potential PET-MAD began 18 scans and 40 guesses with the bonds half made, and refined the lowest, which it also tried at 24 other places. Another learned potential climbed from 32 copies of the lowest tops. DFT tried 1 of the lowest paths, and a lower one may exist. Moves between sites and conformers are taken to be faster than the step. One calculator jumped between all these structures, which is the likely cause of any warning on its trajectory's energy.", "known_errors": ["Against 15 barriers of small molecules on Ru, Rh, Ir and NiAl, derived from measurements (three are those of functionals that match molecular beams, one of them RPBE), the mean absolute error was 0.41 eV (46% of the mean size) in rev-vdW-DF2, 0.50 (55%) in r²SCAN+rVV10, 0.35 (39%) in optB88-vdW and 0.16 (18%) in RPBE. On average rev-vdW-DF2 put the 7 from the gas 0.56 eV (77%) too low, the 5 splittings on the surface 0.29 eV (31%) too low and the 3 recombinations 0.28 eV (22%) too high. In rev-vdW-DF2, 29 differences between them of over 0.2 eV (0.87 on average) were 58% off, and 86% had the right sign. So rev-vdW-DF2 missed our pass mark (0.2 eV and 25%, with differences under 50% off and 85% right in sign). RPBE met it. Trends between faces are barely tested. No measured case had a halogen, a precursor or a large ligand, or was on Mo or a silicide.", "A random 162 steps were searched again on PET-MAD alone, about three times as hard and from another seed. In rev-vdW-DF2 its top was over 0.1 eV lower (about 14% of a typical barrier) in 24, and that much higher in 11. Only 10 of the lower ones were converged saddles that lead to the products, and those were at most 0.5 eV lower.", "As a test of the program alone, VASP made r²SCAN+rVV10 single points on the same structures for 1099 steps of smaller fragments without spin. Its barriers differed from our DFT code's by a mean 0.004 eV (0.6% of their mean size), and by at most 0.03."], "outcome": "The top is a saddle that was converged on DFT's forces, with a negative curvature along its mode. DFT relaxations from its two sides gave the structures before and after it. Those could stop at 0.05 eV/Å, so either may be a shelf and no true minimum.", "top_above_the_reactants_eV": {"rev-vdW-DF2": 0.46, "r²SCAN+rVV10": 0.43, "optB88-vdW": 0.59, "RPBE": 0.72, "range": "0.29 eV, 53% of their mean size (0.16 eV without RPBE)"}, "reaction_energy_eV": {"rev-vdW-DF2": -0.38, "r²SCAN+rVV10": -0.46, "optB88-vdW": -0.27, "RPBE": -0.11, "range": "0.35 eV, 115% of their mean size (0.19 eV without RPBE)", "signs": "agree"}, "rates": {"about": "By transition-state theory, at kT/h over the highest in free energy of the top and the two sides, with no tunnelling, diffusion or count of equivalent paths. Where two fragments meet, a constant is per site, and is to be multiplied by both coverages. The adsorbate's atoms vibrate harmonically on a rigid slab, with imaginary modes and those under 50 cm⁻¹ raised to that, which understates the entropy of what is loosely bound.", "°C": [200, 300, 400], "forward": {"rev-vdW-DF2_zero_point_change_to_the_top_eV": -0.16, "rev-vdW-DF2_prefactor_over_the_top_at_300_°C_per_s": "6.2e+12", "log10_rate_constant_per_s": {"rev-vdW-DF2": [9.6, 10.2, 10.6], "r²SCAN+rVV10": [9.9, 10.5, 10.9], "optB88-vdW": [8.2, 9.0, 9.6], "RPBE": [6.8, 7.9, 8.7], "range": [3.1, 2.6, 2.2], "range_without_RPBE": [1.7, 1.5, 1.3]}}, "backward": {"rev-vdW-DF2_zero_point_change_to_the_top_eV": -0.01, "rev-vdW-DF2_prefactor_over_the_top_at_300_°C_per_s": "1.9e+13", "log10_rate_constant_per_s": {"rev-vdW-DF2": [4.4, 6.0, 7.1], "r²SCAN+rVV10": [3.9, 5.6, 6.8], "optB88-vdW": [4.2, 5.8, 7.0], "RPBE": [4.5, 6.1, 7.2], "range": [0.6, 0.5, 0.4], "range_without_RPBE": [0.5, 0.4, 0.3]}}}, "in_rev-vdW-DF2": {"apart": {"Me-amd*": "N to 1 Rh (×2)", "CH3NC(CH3)NCH2*": "C to 1 Rh; N to 2 Rh; N to 1 Rh", "H*": "H to 3 Rh"}, "along_the_path": {"before": {"eV_against_the_top_on_the_structures_mesh": -0.42, "parting_C1–H2_Å": 1.11, "bonded": "N to 2 Rh; N to 1 Rh"}, "top": {"eV_against_the_top_on_the_structures_mesh": 0.0, "parting_C1–H2_Å": 1.47, "bonded": "C to 1 Rh; H to 1 Rh; N to 2 Rh; N to 1 Rh"}, "after": {"eV_against_the_top_on_the_structures_mesh": -0.75, "parting_C1–H2_Å": 2.52, "bonded": "C to 1 Rh; H to 3 Rh; N to 2 Rh; N to 1 Rh"}}, "at_the_top": {"bonds_to_the_slab_Å": {"C1–Rh(s)": [2.22], "H2–Rh(s)": [1.64], "N5–Rh(s)": [2.13, 2.15], "N11–Rh(s)": [2.05]}, "own_bonds_Å": {"C1–N5": 1.46, "N5–C6": 1.39, "C6–C7": 1.5, "C6–N11": 1.31, "N11–C12": 1.46}, "bader_charge_e": -0.25, "bader_charges_e": {"C1": 0.21, "N5": -1.01, "C6": 0.99, "C7": 0.02, "N11": -1.08, "C12": 0.33}, "work_function_eV": {"clean": 5.43, "with_it": 3.83}, "d_band_centre_of_the_bonded_atoms_when_clean_eV": -1.77, "largest_move_of_a_slab_atom_Å": 0.11, "wavenumbers_cm-1": "891i 39 56 78 103 143 164 224 246 286 316 345 388 503 524 533 646 791 826 945 1000 1017 1072 1102 1114 1133 1176 1275 1350 1376 1398 1407 1419 1432 1450 1535 1839 2900 2907 2944 2971 2973 2991 3019 3059", "structure_Å": "C1 0.00 0.00 2.16; H2 -0.90 -0.92 1.44; H3 -0.76 -0.14 2.94; H4 0.97 -0.39 2.50; N5 0.04 1.38 1.70; C6 0.09 2.43 2.61; C7 0.23 2.11 4.07; H8 0.84 1.21 4.21; H9 0.71 2.93 4.61; H10 -0.76 1.93 4.53; N11 0.02 3.65 2.14; C12 0.03 4.80 3.04; H13 -0.42 5.65 2.51; H14 -0.56 4.61 3.95; H15 1.06 5.07 3.31; Rh(s) 0.03 -0.82 0.10; Rh(s) 1.38 1.55 0.05; Rh(s) -1.31 1.58 0.04; Rh(s) 0.03 3.92 0.11"}}, "run_times": ["a search for a fragment's poses with the learned potential PET-MAD (79 atoms): 257 s on 16 vCPUs (AMD EPYC).", "a search for a step's saddles with the learned potential PET-MAD (79 atoms): 788 s on 16 vCPUs (Intel Xeon).", "rev-vdW-DF2 search for a saddle and its ends in our DFT code, with the learned potential PET-MAD choosing the steps (79 atoms): 298 s on 16 vCPUs (AMD EPYC).", "rev-vdW-DF2 relaxation of a slab in our DFT code (64 atoms): 27 s on 16 vCPUs (AMD EPYC).", "rev-vdW-DF2 single point on a slab in our DFT code, with a search for lower electronic states, 3 runs (64 to 79 atoms): 18 to 482 s each on 16 vCPUs (AMD EPYC, Intel Xeon).", "r²SCAN+rVV10 single point on a slab in our DFT code, with a search for lower electronic states, 2 runs (64 to 79 atoms): 101 to 271 s each on 16 vCPUs (AMD EPYC, Intel Xeon).", "optB88-vdW single point on a slab in our DFT code, with a search for lower electronic states, 2 runs (64 to 79 atoms): 40 to 67 s each on 16 vCPUs (AMD EPYC).", "RPBE single point on a slab in our DFT code, with a search for lower electronic states, 2 runs (64 to 79 atoms): 29 to 63 s each on 16 vCPUs (AMD EPYC, Intel Xeon).", "searches for saddles and their ends with a learned potential, and not DFT (79 atoms): 12 s on one shared H100.", "rev-vdW-DF2 force constants of an adsorbate by finite differences in our DFT code, 3 runs (79 atoms): 582 to 986 s each on 16 vCPUs (Intel Xeon)."]}